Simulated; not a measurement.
{"formula": "SrPd2SnBi", "space_group": "P4/nmm", "property": "optical response and colour of a metal", "method": {"name": "r²SCAN", "program": "dft", "known_error": "In our tests on 21 metals, its reflectance near 633 nm missed the measured one by 4 percentage points in the median, but by 19 to 28 in copper, TiN and AuAl₂, and in an earlier test by 38 in VN."}, "notes": ["The spectrum is that of independent particles, without local fields or spin–orbit coupling. The free electrons' damping isn't calculated, but taken as 0.1 eV. The transitions between bands are smeared by 0.1 eV, and their lifetimes, which would smooth peaks and dips, are left out.", "A reflectance is a flat surface's at normal incidence, and the colour is that of its mirror reflection in daylight. They and ε are means over polarisations. The film is free-standing and has that mean ε, and the sunlight is AM1.5G. The sphere is far smaller than the wavelength, and a value for a range is a mean over photon energy. The dip is the lowest clear local minimum from 390 to 750 nm, and its place is only rough.", "The lowest plasmon is taken as the first energy at which ε₁ rises through zero with an ε₂ under 2, or under 5 if that zero is sharp. The strongest peak of energy loss can lie far higher. Over 8 eV ε₁ often grazes zero, so the plasmon can be many eV wide, and another zero could have counted. Its energy hasn't been tested against measurement."], "values": {"unscreened_plasma_energy_of_free_electrons_eV": 4.91, "least_unscreened_plasma_energy_over_polarisations_eV": 4.09, "polarisation_of_plasmon_and_onset": "across c", "lowest_plasmon_eV": 11.2, "interband_onset_eV": null, "reflectance_percent": {"450 nm": 29, "550 nm": 58, "633 nm": 67, "650 nm": 67}, "permittivity_at_633_nm": {"ε1": -8.7, "ε2": 8.6}, "dip_in_reflectance": {"wavelength_nm": 450, "reflectance_percent": 29}, "interband_ε2": {"0.5 eV": 47, "0.75 eV": 35, "1 eV": 23, "1.25 eV": 21, "1.5 eV": 19, "2 eV": 7.8, "3 eV": 6.1, "5 eV": 6.7}, "plasmonic_quality_−ε1/ε2_at_633_nm": 1.0, "colour_CIELAB": {"L*": 80, "a*": 1, "b*": 29, "C*": 29}, "sunlight_absorbed_by_an_opaque_piece_percent": 38, "daylight_through_a_10_nm_film_percent": 52, "width_of_hyperbolic_range_eV": 0.0, "absorption_of_a_small_sphere_in_water_um2_per_um3": {"400 to 700 nm": 32, "700 to 1350 nm": 5.8}, "mean_interband_ε2_from_800_to_2500_nm": 28}, "structure": {"origin_choice": 2, "cell": {"a": 4.701, "c": 10.969}, "sites": [["Sr", "2c", 0.25, 0.25, 0.2446], ["Pd", "2a", 0.75, 0.25, 0], ["Pd", "2c", 0.25, 0.25, 0.6193], ["Sn", "2b", 0.75, 0.25, 0.5], ["Bi", "2c", 0.25, 0.25, 0.8687]], "relaxed_in": "r²SCAN", "starting_structure": "a calculated one from the Open Quantum Materials Database"}, "ground_state": {"method": "r²SCAN", "program": "dft", "energy_above_hull_meV_per_atom": 38, "magnetic_order": "none"}, "notes_on_the_results": {"notes": ["The free electrons' plasma energy is 4.91 eV (5.3 across c and 4.1 along c). The plasmon is given for light polarised across c, where the crystal conducts best. That polarisation's ε₁ first rises through zero at 2.53 eV, but with an ε₂ of 5.8 that is too damped to count as a plasmon. The lowest zero that is sharp, or has little loss, is the plasmon at 11.20 eV. By axis, the lowest plasmons are: none under 8 eV (a zero at 2.53 eV is too damped) across c and 2.68 eV along c.", "Up to 8 eV, the mean ε₂ of the transitions between bands has a local peak of 7.7 at 4.2 eV. For light polarised across c, the ε₂ of the transitions between bands is already over 1 at 0.3 eV, the lowest energy that is looked at, so no onset is given. A clear window, in which it stays under 1 just above the plasmon, is looked for only where the plasmon lies under 5 eV.", "At 633 nm, depending on the polarisation, it reflects 64% across c and 73% along c, a contrast of 9 points.", "Between 0.5 and 5 eV, a small sphere of it in water absorbs with its most prominent peak at 2.44 eV, where its cross-section for each volume is 54 μm² per μm³ and ε is −3.4 + 3.2i for the polarisation that absorbs most. By 5 eV that cross-section has risen further, to 67. The sphere's plasmon needs ε₁ near −3.5 and a small ε₂.", "From 6.31 eV to 7.03 eV, ε₁ is negative for one polarisation and positive for another, and that is the widest of several such stretches. But to count as hyperbolic it has to be larger in size than ε₂ in both, and no such range is 0.05 eV wide. Within that stretch it comes nearest at 6.87 eV, where ε is −0.83 + 5.4i across c and 0.78 + 5.1i along c."]}, "run_times": {"this_property": ["r²SCAN single point with independent-particle optics (10 atoms, 256 k-points, 128-point k-mesh for the optics, 176 bands, k·p interpolation between the k-points): 2.4 min on 4 vCPUs (AMD EPYC)."]}}